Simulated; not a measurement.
{"formula": "Na2O2", "space_group": "P-62m", "property": "infrared spectrum", "method": {"name": "r²SCAN, from the harmonic vibrations at Γ and the Born charges", "program": "dft", "known_error": "In our tests of r²SCAN on 200 measured infrared and Raman lines of 41 crystals, half of the frequencies were within 1.6% and nine in ten within 7%, soft ones worst, but no intensity was compared with a measurement."}, "notes": ["By symmetry, the optical modes are 4A1′ + 5E″, seen in Raman spectra alone; 3A2″, seen in infrared spectra alone; 6E′, seen in both Raman and infrared spectra; and A1″ + 3A2′, seen in neither.", "Only a few kinds of bond are examined in naming a mode's motion, so it may also stretch others.", "The lines are at their harmonic, transverse frequencies. Stability away from Γ wasn't calculated. Intensities are areas, averaged over directions and for a mole of the formula as it's written. A relative one has the largest as 100, and is null where symmetry forbids the line. Brackets give the direction of the field that is absorbed. Only the main shares of the kinetic energy are given.", "The remaining notes are on the crystal's structure and ground state.", "The gap in r²SCAN is typically 20 to 30% too narrow, by our tests."], "values": {"infrared_active_lines": 9, "strongest_line_cm-1": 318, "its_intensity_km_per_mol": 212, "total_intensity_km_per_mol": 604, "highest_polar_longitudinal_frequency_cm-1": 437, "lines": [{"frequency_cm-1": 163, "symmetry": "A1″", "relative_intensity": null, "raman_active": false, "kinetic_energy": "O 100%", "motion": "shifts O₂ groups"}, {"frequency_cm-1": 180, "symmetry": "A2″ (∥ c)", "relative_intensity": 4, "raman_active": false, "kinetic_energy": "O 98%", "motion": "shifts O₂ groups"}, {"frequency_cm-1": 189, "symmetry": "E″", "relative_intensity": null, "raman_active": true, "kinetic_energy": "Na 89%"}, {"frequency_cm-1": 190, "symmetry": "E′ (⊥ c)", "relative_intensity": 15, "raman_active": true, "kinetic_energy": "Na 95%"}, {"frequency_cm-1": 196, "symmetry": "A1′", "relative_intensity": null, "raman_active": true, "kinetic_energy": "Na 100%"}, {"frequency_cm-1": 197, "symmetry": "A2′", "relative_intensity": null, "raman_active": false, "kinetic_energy": "Na 100%"}, {"frequency_cm-1": 199, "symmetry": "E″", "relative_intensity": null, "raman_active": true, "kinetic_energy": "Na 87%"}, {"frequency_cm-1": 230, "symmetry": "E′ (⊥ c)", "relative_intensity": 1, "raman_active": true, "kinetic_energy": "Na 73%, O 27%"}, {"frequency_cm-1": 231, "symmetry": "E′ (⊥ c)", "relative_intensity": 5, "raman_active": true, "kinetic_energy": "Na 88%"}, {"frequency_cm-1": 235, "symmetry": "A2″ (∥ c)", "relative_intensity": 80, "raman_active": false, "kinetic_energy": "O 50%, Na 50%"}, {"frequency_cm-1": 240, "symmetry": "E″", "relative_intensity": null, "raman_active": true, "kinetic_energy": "O 92%", "motion": "turns O₂ groups"}, {"frequency_cm-1": 280, "symmetry": "A2″ (∥ c)", "relative_intensity": 11, "raman_active": false, "kinetic_energy": "Na 89%"}, {"frequency_cm-1": 288, "symmetry": "A2′", "relative_intensity": null, "raman_active": false, "kinetic_energy": "Na 100%"}, {"frequency_cm-1": 293, "symmetry": "E′ (⊥ c)", "relative_intensity": 48, "raman_active": true, "kinetic_energy": "O 86%", "motion": "shifts O₂ groups"}, {"frequency_cm-1": 295, "symmetry": "A1′", "relative_intensity": null, "raman_active": true, "kinetic_energy": "Na 100%"}, {"frequency_cm-1": 299, "symmetry": "E″", "relative_intensity": null, "raman_active": true, "kinetic_energy": "O 94%", "motion": "turns O₂ groups"}, {"frequency_cm-1": 318, "symmetry": "E′ (⊥ c)", "relative_intensity": 100, "raman_active": true, "kinetic_energy": "O 67%, Na 33%", "motion": "shifts O₂ groups"}, {"frequency_cm-1": 326, "symmetry": "E″", "relative_intensity": null, "raman_active": true, "kinetic_energy": "O 90%", "motion": "turns O₂ groups"}, {"frequency_cm-1": 340, "symmetry": "E′ (⊥ c)", "relative_intensity": 20, "raman_active": true, "kinetic_energy": "O 61%, Na 39%", "motion": "shifts O₂ groups"}, {"frequency_cm-1": 807, "symmetry": "A2′", "relative_intensity": null, "raman_active": false, "kinetic_energy": "O 100%", "motion": "stretches O–O"}, {"frequency_cm-1": 809, "symmetry": "A1′", "relative_intensity": null, "raman_active": true, "kinetic_energy": "O 100%", "motion": "stretches O–O"}, {"frequency_cm-1": 861, "symmetry": "A1′", "relative_intensity": null, "raman_active": true, "kinetic_energy": "O 100%", "motion": "stretches O–O"}]}, "structure": {"cell": {"a": 6.156, "c": 4.435}, "sites": [["Na", "3f", 0.2999, 0, 0], ["Na", "3g", 0.6343, 0, 0.5], ["O", "2e", 0, 0, 0.3289], ["O", "4h", "1/3", "2/3", 0.1732]], "relaxed_in": "r²SCAN", "starting_structure": "a measured one from the Crystallography Open Database"}, "measured": ["The measured highest Raman-active phonon that isn't an LO mode is 793 cm⁻¹, by Raman spectroscopy, on a powder (Gerbig, thesis, 2014).", "A measured frequency includes anharmonicity, which a harmonic one leaves out, and a mode that the measurement doesn't see can lie higher."], "ground_state": {"method": "r²SCAN", "program": "dft", "energy_above_hull_meV_per_atom": 0, "magnetic_order": "none"}, "notes_on_the_results": {"notes": ["The Born charges, as means over directions and each element's atoms, are 0.99 for Na and −0.99 for O."]}, "run_times": {"this_property": ["r²SCAN DFPT Γ-point phonons, permittivity and Born charges with their ground state (12 atoms, 150 k-points, further k-points of its own for the field's response): 34 s on 16 vCPUs (AMD EPYC)."]}}